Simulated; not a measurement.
{"formula": "CaPd6In", "space_group": "P-6m2", "property": "orbital make-up of the electronic states", "method": {"name": "r²SCAN, with Löwdin's projections of the states", "program": "our DFT code", "known_error": "In our tests on 61 crystals, our DFT code and VASP agreed within 0.05 eV on a centre and 1 point on a share nine times in ten, but another choice of orbitals often changes a share by 10 to 60% of itself, and typically moves a centre by 0.1 eV, or by 0.3 for an early metal's d and 0.7 for a metal's p."}, "notes": ["Our DFT code projects the states on free atoms' orbitals, made orthogonal by Löwdin's method, and our own script averages over energy, so counts and shares are approximate.", "A shell's centre is the mean energy of the middle 80% of its filled states, over all its element's atoms, and its marks are the means around their 10% and 90% points. Its count includes its share of the bonds, so a formally empty shell has one too.", "Energies are from the Fermi level, and states are counted down to −12 eV, or −17 for In 5s and In 5p. A shell may have gaps between its marks, so its centre is a mean and needn't be a level. Weight in a distant band can pull a mark far out, and the centre too.", "Densities of states are of both spins, and are converged to about 5%, except beside narrow peaks and in dips. Those at the Fermi level are averaged over about 0.1 eV, so beside a steep edge they take in its tail.", "The rest of the states lies in shells that aren't named, such as most elements' outer s, or in no orbital, as between the atoms. Most metals' empty p shells aren't projected on, so their neighbours' counts and shares take in part of that weight.", "The empty d shell of Ca is projected on for the shares, and not for the counts.", "The d shell of Ca is wide enough to take in part of the neighbours' states, so its weight at the Fermi level can be too high.", "These states are calculated without spin–orbit coupling, which would split In 5p."], "values": {"filled_shells": {"Pd 4d": {"electrons_per_atom": 9.5, "centre_eV": -2.3, "lower_mark_eV": -3.9, "upper_mark_eV": -0.7}, "In 5s": {"electrons_per_atom": 1.1, "centre_eV": -6.08, "lower_mark_eV": -7.3, "upper_mark_eV": -1.4}, "In 5p": {"electrons_per_atom": 2.0, "centre_eV": -3.34, "lower_mark_eV": -4.7, "upper_mark_eV": -0.9}}, "states_at_the_fermi_level_per_eV_per_atom": 0.67, "mean_states_per_eV_per_atom_in_ranges_from_the_fermi_level": {"−1.5 to 0 eV": 1.57, "−0.3 to 0 eV": 1.37, "0 to 0.3 eV": 0.34, "0 to 1.5 eV": 0.27}, "shares_at_the_fermi_level_percent": {"Pd 4d": 76, "In 5p": 5, "Ca 3d": 3, "In 5s": 2, "the rest": 15}, "states_at_the_fermi_level_per_eV_per_atom_of_its_element": {"Ca 3d": 0.16, "Pd 4d": 0.68, "In 5s": 0.1, "In 5p": 0.26}}, "structure": {"cell": {"a": 5.76, "c": 4.608}, "sites": [["Ca", "1a", 0, 0, 0], ["Pd", "3j", 0.5005, 0.4995, 0], ["Pd", "3k", 0.8277, 0.1723, 0.5], ["In", "1d", "1/3", "2/3", 0.5]], "relaxed_in": "r²SCAN", "starting_structure": "a calculated one from the Alexandria database"}, "ground_state": {"method": "r²SCAN", "program": "our DFT code", "energy_above_hull_meV_per_atom": 52, "magnetic_order": "none"}, "notes_on_the_results": {"notes": ["Within 1.5 eV of the Fermi level the density of states, per eV and atom and averaged over about 0.1 eV, is highest (2.72) at −1.05 eV. It stays above half of that from −2.43 to −0.88 eV, which reaches beyond those 1.5 eV. Within 1.5 eV of the Fermi level it is lowest (0.23) at +1.25 eV."]}, "run_times": {"this_property": ["Our DFT code, r²SCAN single point with density of states, 2 runs (8 atoms, 392 k-points, 2,366-point k-mesh for the density of states): 66 to 71 s each on 4 vCPUs (AMD EPYC).", "Of these, the runs added for the analysis of the shells (methods run: r²SCAN) used 4.7 vCPU-minutes.", "Of these, the runs added for the analysis of the Fermi level (methods run: r²SCAN) used 4.4 vCPU-minutes.", "A calculation may also rest on runs that weren't added for it."]}}